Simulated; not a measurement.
{"formula": "Tl3NbBr2F6", "space_group": "P-3m1", "property": "band gap", "method": {"name": "HSE06, without phonons or spin–orbit coupling, but for the values that name the coupling", "program": "dft", "known_error": "We have no test on such crystals, and in our tests on other compounds of early transition metals HSE06 was usually wider than the measured gap, mostly an edge of absorption, by 0.4 to 1.0 eV."}, "notes": ["The change that spin–orbit coupling makes to the gap is from HSE06 made self-consistent with it.", "In our tests on five halides of Tl or Pb, HSE06's gap with the coupling was 0.4 to 1.0 eV narrower than the measured one."], "values": {"band_gap_eV": 2.57, "gap_type": "indirect", "valence_top_at": "A", "conduction_bottom_at": "Γ", "least_direct_gap_eV": 2.87, "least_direct_gap_at": "A", "band_gap_with_spin_orbit_eV": 2.36, "least_direct_gap_with_spin_orbit_eV": 2.62}, "structure": {"cell": {"a": 8.237, "c": 4.637}, "sites": [["Tl", "3e", 0.5, 0, 0], ["Nb", "1b", 0, 0, 0.5], ["Br", "2d", "1/3", "2/3", 0.4886], ["F", "6i", 0.1096, 0.8904, 0.736]], "relaxed_in": "r²SCAN", "starting_structure": "a calculated one from the Alexandria database"}, "ground_state": {"method": "r²SCAN", "program": "dft", "energy_above_hull_meV_per_atom": 21, "band_gap_eV": 2.27, "band_gap_with_spin_orbit_eV": 2.05, "magnetic_order": "none"}, "notes_on_the_results": {"notes": ["The remaining notes are on the crystal's structure and ground state.", "The crystal's relaxation began in space group C2/m with 12 atoms in the primitive cell, and ended within 0.03 Å of the higher symmetry of space group P-3m1."]}, "run_times": {"this_property": ["HSE06 single point with band energies, 2 runs (12 atoms): 15 s (12 k-points, bands at 1 k-point) and 27 s (36 k-points, bands at 4 k-points) on 16 vCPUs (Intel Xeon).", "HSE06+SOC single point with band energies (12 atoms, 12 k-points, bands at 1 k-point): 82 s on 16 vCPUs (Intel Xeon).", "Together these used 33 vCPU-minutes."]}}